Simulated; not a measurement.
{"formula": "Na3Rh3SnO8", "space_group": "R-3m", "property": "refractive index and optical absorption", "method": {"name": "r²SCAN by independent particles, moved to HSE06's gap, without excitons, local fields, phonons or spin–orbit coupling", "program": "dft", "known_error": "In our tests on 54 crystals with direct gaps over 1.2 eV, it missed the refractive index measured below the gap by 3% on average, while Abbe numbers were about a quarter too high, and absorption near the edge was often only half the measured."}, "notes": ["If this gap lies between the filled and the empty d levels of Rh, excitations within that shell can absorb light far below it.", "The onsets share the error of HSE06's gap. In our tests on 13 compounds of Ru, Rh or Os without moments, to which it gave under 2.3 eV, HSE06's gap was always wider than the measured one, by 0.35 eV on average.", "Coordinates of k are in the reciprocal axes of the conventional cell.", "The remaining notes are on the crystal's structure and ground state.", "In our tests on compounds of Rh, Ir, Pd, Pt or Au with oxygen or a halogen, the gap in r²SCAN was typically 30 to 50% narrower than HSE06's, which may itself be too wide."], "values": {"refractive_index_at_long_wavelengths": 2.15, "electronic_permittivity": 4.64, "refractive_index_at_589_nm": 2.24, "refractive_index_at_589_nm_by_polarisation": {"across c": 2.34, "along c": 2.01}, "birefringence_at_long_wavelengths": 0.283, "birefringence_at_589_nm": 0.329, "abbe_number": 17, "onset_of_direct_absorption_at_1_per_μm_eV": 3.44, "onset_above_band_gap_eV": 0.32, "onset_of_direct_absorption_at_10_per_μm_eV": 3.84, "direct_absorption_at_589_nm_per_μm": 0, "efficiency_of_an_ideal_solar_cell_0.5_μm_thick_by_direct_absorption_percent": 1.6}, "structure": {"cell": {"a": 6.184, "c": 16.062}, "sites": [["Na", "9d", 0.5, 0, 0.5], ["Rh", "9e", 0.5, 0, 0], ["Sn", "3a", 0, 0, 0], ["O", "6c", 0, 0, 0.2683], ["O", "18h", 0.1669, 0.8331, 0.6004]], "relaxed_in": "r²SCAN", "starting_structure": "a calculated one from the Alexandria database"}, "ground_state": {"method": "r²SCAN", "program": "dft", "energy_above_hull_meV_per_atom": 41, "magnetic_order": "none"}, "notes_on_the_results": {"notes": ["Every transition is moved up by 1.48 eV, which makes the least direct gap 3.13 eV, as in HSE06. That is also its band gap.", "The transition across r²SCAN's least direct gap, at the zone-boundary point k = (0, 0.5, 1), is forbidden or nearly so: its Kane energy 2|p|²/m is under 0.01 eV. The first transition at that point whose mean Kane energy is 1 eV or more lies 2.65 eV higher.", "Direct absorption that is under 1 per μm, but can still matter in a thick piece, begins at the least direct gap of 3.13 eV.", "Up to 10 eV, the mean ε₂, smoothed by 0.1 eV, has peaks of 3.6 at 4.4 eV and 9.2 at 7.5 eV.", "Sunlight (AM1.5G) offers 1.2 mA/cm² above the band gap of 3.13 eV, of which a film 500 nm thick on a mirror, with no reflection at its front, absorbs 0.6. With only the radiative loss of a perfect absorber with that gap, a film's efficiency would be 1.6%."]}, "run_times": {"this_property": ["HSE06 single point (15 atoms, 4×4×4 k-mesh): 8 s on 16 vCPUs (AMD EPYC).", "r²SCAN single point with independent-particle optics (15 atoms, 98 k-points, 126 bands, k·p interpolation between the k-points): 71 s on 4 vCPUs (Intel Xeon).", "r²SCAN single point with independent-particle optics (15 atoms, 98 k-points, 1 k-point for the optics, 36 empty bands): 16 s on 4 vCPUs (Intel Xeon).", "Together these used 7.9 vCPU-minutes."]}}